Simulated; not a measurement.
{"formula": "Ag2SO3", "space_group": "P2_1/c", "property": "Seebeck coefficient against doping and temperature", "of": {"carriers": "electrons"}, "method": {"name": "Boltzmann equation at a constant relaxation time, on r²SCAN's bands with spin–orbit coupling", "program": "The DFT code and BoltzTraP2 26.3.1", "known_error": "In our only tests with gaps over 1 eV in r²SCAN, on three oxides and TiCoSb, whose gaps reach 2.2 eV, it fell short of all 14 measured coefficients, typically by a third. Our checks add no k-points between the lines that a note describes, so a value can occasionally be off by several times what they show, above all where many bands cross near an edge, as in a supercell."}, "notes": ["Each mass is that of one parabolic band with as many electrons and the same conductivity or Seebeck coefficient.", "The values without an axis are for grains of all orientations side by side. In so low a symmetry the axes are the conductivity's principal ones, which are found anew at each doping and temperature.", "While one sign of carrier conducts, the coefficient depends on how the relaxation time changes with energy, and not on its length. The second set of values has scattering in proportion to the density of states, which in doped crystals missed measurements by more, nearly always falling short, and sometimes had the wrong sign.", "The highest power factor is sought among the dopings of 10¹⁷ to 10²¹ per cm³ that give the coefficient the carriers' own sign, and leave the Fermi level within 0.5 eV of the gap.", "Doping only moves the Fermi level in the static crystal's bands, which is crude at 10²¹ per cm³. Phonon drag and polarons are left out, and whether the crystal can be so doped or so heated isn't calculated.", "The remaining notes are on the crystal's structure and ground state.", "r²SCAN puts Cu's and Ag's filled d levels too high, so such a compound's gap is typically 0.8 to 1.5 eV too narrow, and can close."], "structure": {"cell": {"a": 4.603, "b": 8.01, "c": 10.276, "beta": 111.88}, "sites": [["Ag", "4e", 0.069, 0.0217, 0.2027], ["Ag", "4e", 0.3652, 0.1129, 0.5641], ["S", "4e", 0.313, 0.7076, 0.6201], ["O", "4e", 0.1644, 0.6238, 0.1281], ["O", "4e", 0.3086, 0.6944, 0.4721], ["O", "4e", 0.3462, 0.2196, 0.784]], "relaxed_in": "r²SCAN", "starting_structure": "a measured one from the Crystallography Open Database"}, "values": {"net_doping_per_cm3": [1e+18, 1e+19, 1e+20, 1e+21], "seebeck_coefficient_microvolt_per_K": {"300 K": [-667, -469, -272, -89], "600 K": [-730, -532, -333, -138], "900 K": [-760, -562, -363, -164]}, "seebeck_coefficient_with_scattering_by_density_of_states_microvolt_per_K": {"300 K": [-648, -450, -255, -76], "600 K": [-718, -520, -322, -132], "900 K": [-755, -557, -359, -164]}, "seebeck_coefficient_by_axis_microvolt_per_K": {"best conducting": {"300 K": [-659, -461, -264, -74], "600 K": [-712, -514, -315, -117], "900 K": [-740, -542, -343, -145]}, "second": {"300 K": [-700, -501, -303, -114], "600 K": [-762, -564, -365, -165], "900 K": [-787, -588, -389, -186]}, "third": {"300 K": [-659, -461, -267, -102], "600 K": [-743, -545, -347, -155], "900 K": [-775, -577, -378, -177]}}, "conductivity_over_relaxation_time_1e18_per_ohm_m_s": {"300 K": [0.015, 0.15, 1.5, 14], "600 K": [0.014, 0.14, 1.4, 13], "900 K": [0.012, 0.12, 1.2, 12]}, "conductivity_over_relaxation_time_by_axis_1e18_per_ohm_m_s": {"best conducting": {"300 K": [0.029, 0.29, 2.9, 24], "600 K": [0.024, 0.24, 2.3, 20], "900 K": [0.02, 0.2, 2.0, 17]}, "second": {"300 K": [0.0088, 0.088, 0.9, 11], "600 K": [0.01, 0.1, 1.0, 11], "900 K": [0.011, 0.11, 1.1, 11]}, "third": {"300 K": [0.0073, 0.073, 0.71, 6.5], "600 K": [0.0068, 0.068, 0.68, 6.7], "900 K": [0.0067, 0.067, 0.66, 6.5]}}, "fermi_level_above_the_conduction_band_bottom_eV": {"300 K": [-0.14, -0.08, -0.02, 0.08], "600 K": [-0.33, -0.21, -0.09, 0.06], "900 K": [-0.54, -0.36, -0.18, 0.03]}, "conductivity_mass_in_electron_masses": {"300 K": [1.9, 1.9, 1.9, 2.0], "600 K": [2.1, 2.1, 2.1, 2.2], "900 K": [2.3, 2.3, 2.3, 2.4]}, "seebeck_mass_in_electron_masses": {"300 K": [3.8, 3.8, 3.8, 3.1], "600 K": [3.1, 3.1, 3.1, 2.7], "900 K": [2.6, 2.6, 2.6, 2.3]}, "highest_power_factor_over_relaxation_time_1e10_W_per_m_K2_s": {"300 K": 14, "600 K": 26, "900 K": 32}, "doping_at_that_power_factor_per_cm3": {"300 K": 4e+20, "600 K": 6e+20, "900 K": 8e+20}, "seebeck_coefficient_at_that_power_factor_microvolt_per_K": {"300 K": -167, "600 K": -176, "900 K": -184}, "gap_of_these_bands_eV": 2.52}, "ground_state": {"method": "r²SCAN", "program": "dft", "energy_above_hull_meV_per_atom": 97, "magnetic_order": "none"}, "notes_on_the_results": {"notes": ["The bands have a gap of 2.52 eV, against a gap of 2.54 eV without spin–orbit coupling.", "Within 0.3 eV of their bottom, the conduction bands have minima at a point near k = (0.19, 0, 0.04) (2 valleys). Here k is in the reciprocal axes of the conventional cell. Valleys with a barrier of under 15 meV between them count as one. Where two bands cross, the interpolation can make the crossing look like a valley.", "The sums count the calculated bands' states within 1.2 eV of the band edges, with BoltzTraP2's limit on the Fermi function's argument (fd._FD_XMAX) set to 60. For the second set, our script finds the mean squared velocity at each energy in bins of 0.005 meV, on up to eight randomly shifted k-meshes.", "BoltzTraP2 interpolated the bands from 608 k-points that symmetry leaves distinct, and misses further points near the edges by about 1 meV. The crystal's lattice planes lie up to 9.5 Å apart, so each k-point near a band edge was put on a line of 12 across the zone, at right angles to those planes. As a check, the sums were repeated with lines of half as many, and with a Fourier series that is smoother from one line to the next, each time with other random shifts. That changes the given tables of Seebeck coefficients and conductivities by 4% or less, with a coefficient's size taken as at least 86 μV/K and at most 500."]}, "run_times": {"this_property": ["r²SCAN+SOC single point with band energies, 4 runs (24 atoms, 36 k-points): from 36 s (bands at 51 k-points) to 72 s (bands at 95 k-points) on 16 vCPUs (AMD EPYC), summing to 3.6 min.", "r²SCAN+SOC single point with band energies, 3 runs (24 atoms, 36 k-points, bands at 121 k-points): 2.8 to 3.4 min each on 16 vCPUs (Intel Xeon), summing to 9.1 min.", "BoltzTraP2, band interpolation and Boltzmann transport, 3 runs (24 atoms, 13 bands): from 18 s (353 irreducible k-points) to 19 s (608 irreducible k-points) on 4 vCPUs (AMD EPYC), summing to 55 s.", "BoltzTraP2, band interpolation and search for valleys (24 atoms, 13 bands, 251 irreducible k-points): 3 s on 4 vCPUs (AMD EPYC).", "Together these used 3.4 vCPU-hours."]}}